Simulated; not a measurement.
{"formula": "Li2CaRuCl8", "space_group": "P-1", "property": "effective masses", "method": {"name": "r²SCAN+rVV10 without spin–orbit coupling or phonons, as the bare bands' conductivity masses, averaged over each edge's carriers at 300 K", "program": "The DFT code and BoltzTraP2 26.3.1"}, "notes": ["A carrier's mass is the harmonic mean over directions.", "The distance to the next band is the least at one k-point, among the states within 0.1 eV of the edge.", "The moments are held in their order, which a real crystal may have lost at 300 K. Another order, even of nearly the same energy, can halve or double a heavy mass.", "Values are capped at 50 mₑ. A heavier mass is only rough, and the interpolation's noise can make it far too light.", "The remaining notes are on the crystal's structure and ground state.", "Without a U, the gap in r²SCAN+rVV10 of a compound with moments on an open d shell can be several times too narrow.", "r²SCAN+rVV10 can choose the wrong magnetic order, or give one to a crystal that really has none."], "caution": "Some of these results are doubtful; see the notes after them.", "structure": {"cell": {"a": 6.22, "b": 6.309, "c": 7.736, "alpha": 69.71, "beta": 87.72, "gamma": 77.86}, "sites": [["Li", "2i", 0.456, 0.3318, 0.191], ["Ca", "1a", 0, 0, 0], ["Ru", "1b", 0, 0, 0.5], ["Cl", "2i", 0.0852, 0.2582, 0.2114], ["Cl", "2i", 0.1323, 0.2157, 0.6506], ["Cl", "2i", 0.3429, 0.7696, 0.5228], ["Cl", "2i", 0.4043, 0.7336, 0.0727]], "relaxed_in": "r²SCAN+rVV10", "starting_structure": "a calculated one from the Alexandria database"}, "values": {"electron_mass_mₑ": "over 50", "electron_masses_by_direction_mₑ": {"at 5° from c": 43, "at 12° from the normal to the ac plane": "over 50", "at 3° from the normal to the bc plane": "over 50"}, "electron_density_of_states_mass_mₑ": 15, "effective_density_of_conduction_states_at_300_K_per_cm3": 1.4e+21, "distance_to_the_next_conduction_band_of_its_spin_eV": 0.1, "hole_mass_mₑ": 5.7, "hole_masses_by_direction_mₑ": {"along c": 2.2, "at 13° from the normal to the ac plane": 15, "normal to the bc plane": "over 50"}, "hole_density_of_states_mass_mₑ": 7.5, "effective_density_of_valence_states_at_300_K_per_cm3": 5.1e+20, "distance_to_the_next_valence_band_of_its_spin_eV": 0.44}, "ground_state": {"method": "r²SCAN+rVV10", "program": "dft", "energy_above_hull_meV_per_atom": 49, "magnetic_order": "antiferromagnetic"}, "notes_on_the_results": {"notes": ["Electrons: 43.4 mₑ at 5° from c, 120 at 12° from the normal to the ac plane and 350 at 3° from the normal to the bc plane, with a harmonic mean of 87. Their density-of-states mass, with all bands and valleys, is 14.7 mₑ. At the edge's own wavevector, the next band of its spin lies 0.19 eV higher. Among the states within 0.1 eV of the edge, that vertical distance falls to about 0.10 eV.", "Holes: 2.18 mₑ along c, 15.0 at 13° from the normal to the ac plane and 250 normal to the bc plane, with a harmonic mean of 5.67. Their density-of-states mass, with all bands and valleys, is 7.48 mₑ. At the edge's own wavevector, the next band of its spin lies 0.50 eV lower. Among the states within 0.1 eV of the edge, that vertical distance falls to about 0.44 eV.", "The gap of these bands, 0.60 eV, is well under HSE06's, 1.97, so their edges may be other states than the real ones, or have other shapes.", "The magnetic cell is twice as large as the crystal's primitive cell. That folds the bands, so the next band can be the same one, brought from another wavevector.", "The remaining notes are on the crystal's structure and ground state.", "The ground state leaves out spin–orbit coupling, which is strong on Ru, and can change or remove the moments, and with them the order and any gap."], "on_the_method": {"known_error": "We have no test on magnets or on bands as narrow as its electrons' and holes', whose masses depend strongly on the functional, and whose real carriers often hop as small polarons."}}, "run_times": {"this_property": ["r²SCAN+rVV10 single point with band energies, 5 runs (24 atoms, 72 k-points, spin-polarised): from 32 s (bands at 1 k-point) to 2.8 min (bands at 320 k-points) on 16 vCPUs, summing to 7.5 min.", "BoltzTraP2, band interpolation and Boltzmann transport (24 atoms, 8 bands, 321 irreducible k-points): 3 s on 4 vCPUs (Intel Xeon).", "Together these used 2.0 vCPU-hours."]}}